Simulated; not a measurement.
{"formula": "ZrTiAu6", "space_group": "C2/m", "property": "relaxed structure and formation energy", "method": {"name": "r²SCAN", "program": "our DFT code", "known_error": "On alloys and other crystals with few anions or none in our tests, it missed measured formation enthalpies by 0.05 eV per atom and volumes by 1.5% on average. Its competing phases and elements may have used any of our builds. Put on one zero, their energies agreed within 0.13 meV per atom in nine of ten, but about one magnetic run in fifty ended in another state."}, "notes": ["A learned potential took the relaxation's first steps, and DFT finished it. No distortion of lower symmetry was looked for, except any that an order of spins or orbitals brings, so the crystal may be unstable against one.", "The values with spin–orbit coupling rest on a further run, with no atom moved and the spins started along c. All the others leave it out. In our tests on six compounds, our DFT code and VASP differed by 0.01 eV per atom on average in the coupling's effect on the formation energy.", "The hull is built from a list of measured and predicted phases of these elements, in the same method. Most of those were relaxed by a learned potential and then loosely by DFT, which in a few left the potential's cell as it was.", "In our tests the cohesive energies of 22 transition metals missed by 0.4 eV per atom on average, and a compound carries its elements' errors in proportion.", "The states at the Fermi level are averaged over about 0.1 eV.", "A label such as Au1 counts that element's sites, in the structure's order.", "The formation energy is relative to ω-Zr (lower in r²SCAN than its usual form), ω-Ti (lower in r²SCAN than its usual form) and fcc Au.", "Our list of phases has no other structure of this formula, so none was compared.", "r²SCAN can give a metal moments that are too large, or that the real one lacks, and can choose the wrong order."], "structure": {"cell": {"a": 8.813, "b": 4.293, "c": 8.562, "beta": 119.06}, "sites": [["Zr", "2a", 0, 0, 0], ["Ti", "2c", 0, 0, 0.5], ["Au", "4i", 0.2478, 0, 0.8675], ["Au", "4i", 0.2517, 0, 0.381], ["Au", "4i", 0.4967, 0, 0.2503]], "relaxed_in": "r²SCAN", "before_relaxation": {"source": "a calculated one from the Alexandria database", "space_group": "C2/m", "cell": {"a": 8.813, "b": 4.349, "c": 8.706, "beta": 119.5}, "sites": [["Zr", "2a", 0, 0, 0], ["Ti", "2c", 0, 0, 0.5], ["Au", "4i", 0.2475, 0, 0.8662], ["Au", "4i", 0.2516, 0, 0.3818], ["Au", "4i", 0.4957, 0, 0.2496]]}}, "values": {"formation_energy_eV_per_atom": -0.395, "energy_above_hull_meV_per_atom": 79, "cohesive_energy_eV_per_atom": 4.26, "band_gap_eV": 0.0, "states_at_fermi_level_per_eV_per_atom": 0.46, "unenhanced_sommerfeld_coefficient_mJ_per_K2_per_mol_of_atoms": 1.09, "density_g_per_cm3": 15.49, "volume_Å3_per_atom": 17.7, "magnetic_order": "antiferromagnetic", "kind_of_order_is_decided_in_this_method": true, "net_moment_μB_per_formula_unit": 0.0, "formation_energy_with_spin_orbit_eV_per_atom": -0.422, "band_gap_with_spin_orbit_eV": 0.0, "states_at_fermi_level_with_spin_orbit_per_eV_per_atom": 0.48, "dimensions_of_bonding": 3, "is_polar": false, "nearest_neighbours_Å": {"Ti–Au": 2.83, "Au–Au": 2.84, "Zr–Au": 2.9}, "neighbours": {"Zr": "12 Au at 2.90 to 3.04 Å [cuboctahedron]", "Ti": "12 Au at 2.83 to 3.02 Å [cuboctahedron]", "Au1": "1 Ti at 2.83 Å, 8 Au at 2.86 to 3.11 Å and 3 Zr (2 at 2.90 and 1 at 2.91 Å) [cuboctahedron]", "Au2": "8 Au at 2.84 to 3.02 Å, 3 Ti (1 at 2.86 and 2 at 2.88 Å) and 1 Zr at 2.92 Å [cuboctahedron]", "Au3": "8 Au at 2.84 to 2.93 Å, 2 Ti at 3.02 Å and 2 Zr at 3.04 Å [cuboctahedron]"}, "lowest_mixture_of_other_formulas": [{"formula": "ZrAu4", "space_group": "Pnma", "share_of_atoms": 0.625, "formation_energy_eV_per_atom": -0.464, "structure_is_from": "the Materials Project"}, {"formula": "TiAu2", "space_group": "Cmcm", "share_of_atoms": 0.375, "formation_energy_eV_per_atom": -0.489, "structure_is_from": "our own calculations"}], "energy_above_that_mixture_meV_per_atom": 79}, "run_times": {"relaxation_and_ground_state": ["The learned potential PET-MAD, first guess at the structure, which DFT may not use (8 atoms): 10 s on 4 vCPUs (Intel Xeon).", "Our DFT code, r²SCAN single point, 5 runs (8 atoms): from 11 s (240 k-points, light settings) to 25 s (240 k-points, spin-polarised, light settings) on 4 vCPUs (Intel Xeon), summing to 1.7 min.", "Our DFT code, r²SCAN single point, 6 runs (spin-polarised): from 15 s (16 atoms, 120 k-points, light settings) to 93 s (16 atoms, 360 k-points) on 16 vCPUs, summing to 3.4 min.", "Our DFT code, r²SCAN relaxation (8 atoms, 288 k-points, spin-polarised, 5 steps): 30 s on 16 vCPUs (Intel Xeon).", "Our DFT code, r²SCAN single point with band energies (16 atoms, 360 k-points, bands at 441 k-points, spin-polarised): 91 s on 16 vCPUs (AMD EPYC).", "Our DFT code, r²SCAN single point with density of states (16 atoms, 72 k-points, 576-point k-mesh for the density of states, spin-polarised): 37 s on 16 vCPUs (AMD EPYC).", "Our DFT code, r²SCAN+SOC single point with density of states (16 atoms, 72 k-points, 576-point k-mesh for the density of states): 3.3 min on 16 vCPUs (AMD EPYC).", "Together these used 2.6 vCPU-hours."]}}